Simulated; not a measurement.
{"formula": "Sr3MoN4", "space_group": "C2/c", "property": "Bader charges", "method": {"name": "r²SCAN, with Bader's analysis of the density", "program": "our DFT code", "known_error": "In our tests on over 100 crystals, our DFT code's and VASP's mean charges of an element differed by 0.01 e in the median, and by about 0.3 e at most, in perchlorates, where our DFT code's match a calculation with all the electrons."}, "notes": ["Sites are numbered by element in the order of the structure's list, and are given only where an element's atoms differ by 0.05 e or more.", "A Bader charge is not an oxidation state: in a salt it's usually smaller, and in an alloy it also counts how the atoms share the space.", "Our own script averages the atoms' charges, and gives any maximum of the density on a bond between two like atoms of a non-metal or metalloid to those atoms.", "The remaining notes are on the crystal's structure and ground state.", "The gap in r²SCAN is typically 20 to 30% too narrow, by our tests."], "values": {"mean_charges_e": {"Sr": 1.5, "Mo": 2.06, "N": -1.64}, "charges_of_unlike_sites_e": {"Mo1": 2.1, "Mo2": 2.05, "N1": -1.62, "N2": -1.67, "N3": -1.68, "N4": -1.61, "N5": -1.66, "N6": -1.61}, "mean_basin_volumes_Å3": {"Sr": 19.0, "Mo": 12.1, "N": 20.3}}, "structure": {"cell": {"a": 17.855, "b": 10.307, "c": 9.899, "beta": 98}, "sites": [["Sr", "4e", 0, 0.0136, 0.25], ["Sr", "8f", 0.0219, 0.3392, 0.588], ["Sr", "8f", 0.1537, 0.2344, 0.0998], ["Sr", "8f", 0.1773, 0.1279, 0.4542], ["Sr", "8f", 0.1859, 0.4651, 0.7983], ["Mo", "4e", 0, 0.3346, 0.25], ["Mo", "8f", 0.1758, 0.1479, 0.7882], ["N", "8f", 0.0505, 0.2224, 0.3776], ["N", "8f", 0.065, 0.4335, 0.1568], ["N", "8f", 0.0978, 0.2536, 0.8359], ["N", "8f", 0.1396, 0.0023, 0.6921], ["N", "8f", 0.2348, 0.2468, 0.684], ["N", "8f", 0.2396, 0.0947, 0.9432]], "relaxed_in": "r²SCAN", "starting_structure": "a measured one from the Crystallography Open Database"}, "ground_state": {"method": "r²SCAN", "program": "our DFT code", "energy_above_hull_meV_per_atom": 0, "magnetic_order": "none"}, "run_times": {"this_property": ["Our DFT code, r²SCAN single point with Bader charges (48 atoms, 48 k-points): 41 s on 16 vCPUs (AMD EPYC)."]}}